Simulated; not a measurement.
{"formula": "KB3H8", "space_group": "Cmcm", "property": "infrared spectrum", "method": {"name": "r²SCAN, from the harmonic vibrations at Γ and the Born charges", "program": "dft", "known_error": "In our tests of r²SCAN on 200 measured infrared and Raman lines of 41 crystals, half of the frequencies were within 1.6% and nine in ten within 7%, soft ones worst, but no intensity was compared with a measurement."}, "notes": ["By symmetry, the optical modes are 11Ag + 9B1g + 6B2g + 10B3g, seen in Raman spectra alone; 9B1u + 10B2u + 8B3u, seen in infrared spectra alone; and 6Au, seen in neither.", "Only a few kinds of bond are examined in naming a mode's motion, so it may also stretch others.", "The lines are at their harmonic, transverse frequencies, and a negative one is imaginary. Stability away from Γ wasn't calculated. Intensities are areas, averaged over directions and for a mole of the formula as it's written. A relative one has the largest as 100, and is null where symmetry forbids the line. Brackets give the direction of the field that is absorbed. Only the main shares of the kinetic energy are given.", "Harmonic stretches of bonds to H lie several per cent above the real ones.", "The remaining notes are on the crystal's structure and ground state.", "The gap in r²SCAN is typically 20 to 30% too narrow, by our tests."], "caution": "Some of these results are doubtful; see the notes after them.", "values": {"infrared_active_lines": 27, "strongest_line_cm-1": 2523, "its_intensity_km_per_mol": 532, "total_intensity_km_per_mol": 2495, "highest_polar_longitudinal_frequency_cm-1": 2571, "lines": [{"frequency_cm-1": -26, "symmetry": "B3u (∥ a)", "relative_intensity": 13, "raman_active": false, "kinetic_energy": "K 43%, B 43%"}, {"frequency_cm-1": -23, "symmetry": "B1g", "relative_intensity": null, "raman_active": true, "kinetic_energy": "K 90%"}, {"frequency_cm-1": 74, "symmetry": "Ag", "relative_intensity": null, "raman_active": true, "kinetic_energy": "K 82%"}, {"frequency_cm-1": 86, "symmetry": "B3g", "relative_intensity": null, "raman_active": true, "kinetic_energy": "K 54%, B 37%"}, {"frequency_cm-1": 95, "symmetry": "B1g", "relative_intensity": null, "raman_active": true, "kinetic_energy": "B 73%, H 21%"}, {"frequency_cm-1": 125, "symmetry": "B2u (∥ b)", "relative_intensity": 14, "raman_active": false, "kinetic_energy": "K 51%, B 39%"}, {"frequency_cm-1": 130, "symmetry": "B1u (∥ c)", "relative_intensity": 10, "raman_active": false, "kinetic_energy": "B 42%, K 42%, H 16%"}, {"frequency_cm-1": 134, "symmetry": "B3g", "relative_intensity": null, "raman_active": true, "kinetic_energy": "K 44%, B 42%"}, {"frequency_cm-1": 142, "symmetry": "B3u (∥ a)", "relative_intensity": 0, "raman_active": false, "kinetic_energy": "B 49%, H 43%"}, {"frequency_cm-1": 142, "symmetry": "Ag", "relative_intensity": null, "raman_active": true, "kinetic_energy": "B 66%, K 18%, H 16%"}, {"frequency_cm-1": 146, "symmetry": "Au", "relative_intensity": null, "raman_active": false, "kinetic_energy": "B 61%, H 39%"}, {"frequency_cm-1": 167, "symmetry": "B1u (∥ c)", "relative_intensity": 6, "raman_active": false, "kinetic_energy": "B 60%, H 31%"}, {"frequency_cm-1": 172, "symmetry": "B2g", "relative_intensity": null, "raman_active": true, "kinetic_energy": "B 51%, H 49%"}, {"frequency_cm-1": 186, "symmetry": "B1g", "relative_intensity": null, "raman_active": true, "kinetic_energy": "B 55%, H 41%"}, {"frequency_cm-1": 198, "symmetry": "B3g", "relative_intensity": null, "raman_active": true, "kinetic_energy": "B 67%, H 31%"}, {"frequency_cm-1": 213, "symmetry": "Au", "relative_intensity": null, "raman_active": false, "kinetic_energy": "H 100%"}, {"frequency_cm-1": 244, "symmetry": "B2g", "relative_intensity": null, "raman_active": true, "kinetic_energy": "H 89%"}, {"frequency_cm-1": 433, "symmetry": "B3u (∥ a)", "relative_intensity": 8, "raman_active": false, "kinetic_energy": "H 96%"}, {"frequency_cm-1": 436, "symmetry": "B1g", "relative_intensity": null, "raman_active": true, "kinetic_energy": "H 97%"}, {"frequency_cm-1": 593, "symmetry": "Ag", "relative_intensity": null, "raman_active": true, "kinetic_energy": "B 86%"}, {"frequency_cm-1": 595, "symmetry": "B2u (∥ b)", "relative_intensity": 1, "raman_active": false, "kinetic_energy": "B 86%"}, {"frequency_cm-1": 603, "symmetry": "B1u (∥ c)", "relative_intensity": 38, "raman_active": false, "kinetic_energy": "B 65%, H 35%"}, {"frequency_cm-1": 627, "symmetry": "B3g", "relative_intensity": null, "raman_active": true, "kinetic_energy": "B 65%, H 35%"}, {"frequency_cm-1": 740, "symmetry": "B2u (∥ b)", "relative_intensity": 0, "raman_active": false, "kinetic_energy": "H 80%, B 20%"}, {"frequency_cm-1": 747, "symmetry": "B1g", "relative_intensity": null, "raman_active": true, "kinetic_energy": "H 95%"}, {"frequency_cm-1": 750, "symmetry": "Ag", "relative_intensity": null, "raman_active": true, "kinetic_energy": "H 79%, B 21%"}, {"frequency_cm-1": 752, "symmetry": "B3u (∥ a)", "relative_intensity": 3, "raman_active": false, "kinetic_energy": "H 95%"}, {"frequency_cm-1": 821, "symmetry": "B2g", "relative_intensity": null, "raman_active": true, "kinetic_energy": "H 77%, B 23%"}, {"frequency_cm-1": 828, "symmetry": "Au", "relative_intensity": null, "raman_active": false, "kinetic_energy": "H 78%, B 22%"}, {"frequency_cm-1": 832, "symmetry": "B1u (∥ c)", "relative_intensity": 4, "raman_active": false, "kinetic_energy": "H 50%, B 50%"}, {"frequency_cm-1": 840, "symmetry": "B3g", "relative_intensity": null, "raman_active": true, "kinetic_energy": "H 52%, B 48%"}, {"frequency_cm-1": 853, "symmetry": "B2u (∥ b)", "relative_intensity": 3, "raman_active": false, "kinetic_energy": "B 72%, H 28%"}, {"frequency_cm-1": 855, "symmetry": "Ag", "relative_intensity": null, "raman_active": true, "kinetic_energy": "B 70%, H 30%"}, {"frequency_cm-1": 914, "symmetry": "B1g", "relative_intensity": null, "raman_active": true, "kinetic_energy": "H 68%, B 32%"}, {"frequency_cm-1": 916, "symmetry": "B3u (∥ a)", "relative_intensity": 0, "raman_active": false, "kinetic_energy": "H 69%, B 31%"}, {"frequency_cm-1": 981, "symmetry": "Au", "relative_intensity": null, "raman_active": false, "kinetic_energy": "H 95%"}, {"frequency_cm-1": 984, "symmetry": "B2g", "relative_intensity": null, "raman_active": true, "kinetic_energy": "H 95%"}, {"frequency_cm-1": 1017, "symmetry": "B1u (∥ c)", "relative_intensity": 22, "raman_active": false, "kinetic_energy": "H 84%, B 16%"}, {"frequency_cm-1": 1029, "symmetry": "B3g", "relative_intensity": null, "raman_active": true, "kinetic_energy": "H 84%, B 16%"}, {"frequency_cm-1": 1039, "symmetry": "B1g", "relative_intensity": null, "raman_active": true, "kinetic_energy": "H 95%"}, {"frequency_cm-1": 1039, "symmetry": "B3u (∥ a)", "relative_intensity": 0, "raman_active": false, "kinetic_energy": "H 94%"}, {"frequency_cm-1": 1124, "symmetry": "Au", "relative_intensity": null, "raman_active": false, "kinetic_energy": "H 100%"}, {"frequency_cm-1": 1128, "symmetry": "B2g", "relative_intensity": null, "raman_active": true, "kinetic_energy": "H 100%"}, {"frequency_cm-1": 1196, "symmetry": "B1u (∥ c)", "relative_intensity": 17, "raman_active": false, "kinetic_energy": "H 88%"}, {"frequency_cm-1": 1205, "symmetry": "B2u (∥ b)", "relative_intensity": 28, "raman_active": false, "kinetic_energy": "H 89%"}, {"frequency_cm-1": 1206, "symmetry": "B3g", "relative_intensity": null, "raman_active": true, "kinetic_energy": "H 89%"}, {"frequency_cm-1": 1207, "symmetry": "Ag", "relative_intensity": null, "raman_active": true, "kinetic_energy": "H 89%"}, {"frequency_cm-1": 1231, "symmetry": "B2u (∥ b)", "relative_intensity": 0, "raman_active": false, "kinetic_energy": "H 87%"}, {"frequency_cm-1": 1233, "symmetry": "Ag", "relative_intensity": null, "raman_active": true, "kinetic_energy": "H 87%"}, {"frequency_cm-1": 1270, "symmetry": "B1u (∥ c)", "relative_intensity": 14, "raman_active": false, "kinetic_energy": "H 97%"}, {"frequency_cm-1": 1276, "symmetry": "B3g", "relative_intensity": null, "raman_active": true, "kinetic_energy": "H 97%"}, {"frequency_cm-1": 1413, "symmetry": "B2u (∥ b)", "relative_intensity": 0, "raman_active": false, "kinetic_energy": "H 98%"}, {"frequency_cm-1": 1414, "symmetry": "Ag", "relative_intensity": null, "raman_active": true, "kinetic_energy": "H 98%"}, {"frequency_cm-1": 2219, "symmetry": "B1u (∥ c)", "relative_intensity": 4, "raman_active": false, "kinetic_energy": "H 94%", "motion": "stretches B–H"}, {"frequency_cm-1": 2220, "symmetry": "B3g", "relative_intensity": null, "raman_active": true, "kinetic_energy": "H 94%", "motion": "stretches B–H"}, {"frequency_cm-1": 2241, "symmetry": "B2u (∥ b)", "relative_intensity": 25, "raman_active": false, "kinetic_energy": "H 93%", "motion": "stretches B–H"}, {"frequency_cm-1": 2243, "symmetry": "Ag", "relative_intensity": null, "raman_active": true, "kinetic_energy": "H 94%", "motion": "stretches B–H"}, {"frequency_cm-1": 2463, "symmetry": "B1u (∥ c)", "relative_intensity": 35, "raman_active": false, "kinetic_energy": "H 95%", "motion": "stretches B–H"}, {"frequency_cm-1": 2466, "symmetry": "B2u (∥ b)", "relative_intensity": 75, "raman_active": false, "kinetic_energy": "H 95%", "motion": "stretches B–H"}, {"frequency_cm-1": 2477, "symmetry": "Ag", "relative_intensity": null, "raman_active": true, "kinetic_energy": "H 95%", "motion": "stretches B–H"}, {"frequency_cm-1": 2479, "symmetry": "B3g", "relative_intensity": null, "raman_active": true, "kinetic_energy": "H 95%", "motion": "stretches B–H"}, {"frequency_cm-1": 2511, "symmetry": "Ag", "relative_intensity": null, "raman_active": true, "kinetic_energy": "H 95%", "motion": "stretches B–H"}, {"frequency_cm-1": 2513, "symmetry": "B2u (∥ b)", "relative_intensity": 11, "raman_active": false, "kinetic_energy": "H 95%", "motion": "stretches B–H"}, {"frequency_cm-1": 2520, "symmetry": "Au", "relative_intensity": null, "raman_active": false, "kinetic_energy": "H 89%", "motion": "stretches B–H"}, {"frequency_cm-1": 2523, "symmetry": "B3u (∥ a)", "relative_intensity": 100, "raman_active": false, "kinetic_energy": "H 89%", "motion": "stretches B–H"}, {"frequency_cm-1": 2527, "symmetry": "B2g", "relative_intensity": null, "raman_active": true, "kinetic_energy": "H 89%", "motion": "stretches B–H"}, {"frequency_cm-1": 2530, "symmetry": "B1g", "relative_intensity": null, "raman_active": true, "kinetic_energy": "H 89%", "motion": "stretches B–H"}, {"frequency_cm-1": 2559, "symmetry": "B1g", "relative_intensity": null, "raman_active": true, "kinetic_energy": "H 89%", "motion": "stretches B–H"}, {"frequency_cm-1": 2560, "symmetry": "B3u (∥ a)", "relative_intensity": 33, "raman_active": false, "kinetic_energy": "H 89%", "motion": "stretches B–H"}]}, "structure": {"cell": {"a": 7.243, "b": 7.974, "c": 8.046}, "sites": [["K", "4c", 0, 0.1657, 0.25], ["B", "4c", 0, 0.5912, 0.25], ["B", "8f", 0, 0.2172, 0.6383], ["H", "8f", 0, 0.3612, 0.5738], ["H", "8g", 0.1397, 0.5097, 0.25], ["H", "16h", 0.1408, 0.1552, 0.5872]], "relaxed_in": "r²SCAN", "starting_structure": "a measured one from the Crystallography Open Database"}, "ground_state": {"method": "r²SCAN", "program": "dft", "energy_above_hull_meV_per_atom": 56, "magnetic_order": "none"}, "notes_on_the_results": {"notes": ["The Born charges, as means over directions and each element's atoms, are 1.23 for K, 0.25 for B and −0.25 for H. A line's dipole needn't follow from the mean Born charges, since their principal values run from −0.34 to 1.08 for B and from −0.50 to 0.08 for H.", "The lowest vibration at Γ, at 26i cm⁻¹, is too near zero to tell whether the crystal would distort.", "The remaining notes are on the crystal's structure and ground state.", "Its volume ends 6% smaller than in the measured structure from which it began, which is beyond the usual error."]}, "run_times": {"this_property": ["r²SCAN DFPT Γ-point phonons, permittivity and Born charges with their ground state (24 atoms, 48 k-points, further k-points of its own for the field's response): 28 s on 16 vCPUs (Intel Xeon)."]}}